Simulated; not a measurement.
{"formula": "Ca6TaO8", "space_group": "Fm-3m", "property": "surface energy and work function", "of": {"face": "(1 0 0)", "terminations": ["Ca2TaO4, with O at 2.05 Å beneath it as cut", "O, with Ca4O2 at 0.32 Å beneath it as cut"]}, "method": {"name": "r²SCAN on a slab", "program": "dft", "known_error": "In our r²SCAN tests on four faces of Fe and Ni, work functions were 0.25 to 1.0 eV too low, and Fe's mean surface energy matched measurement; other magnets' are untested."}, "notes": ["The slab was started in the crystal's magnetic order, and no other was tried at the face.", "The surface stress is rough: in our test on one face of a metal, it went from 0.8 to 1.9 N/m with the mesh and the thickness.", "The cut breaks 13.3 Ca–O (2.37 to 2.39 Å) and 2.2 Ta–O (2.05 Å) bonds per nm², for the two new faces together.", "The slab's two sides differ, so its energy and stress are their means, and any pair of numbers is in the order of the terminations.", "The slab is bare and stoichiometric. A learned potential (PET-OMat) chose its cut and starting positions, from which r²SCAN relaxed it, with its middle held. A reconstruction may have been missed, and no other thickness was tried.", "The values leave out spin–orbit coupling.", "The remaining notes are on the crystal's structure and ground state.", "Without a U, r²SCAN can turn an insulating oxide or halide with moments into a metal.", "r²SCAN can give a metal moments that are too large, or that the real one lacks, and can choose the wrong order."], "caution": "Some of these results are doubtful; see the notes after them.", "structure": {"cell": {"a": 9.482}, "sites": [["Ca", "24d", 0, 0.25, 0.25], ["Ta", "4a", 0, 0, 0], ["O", "8c", 0.25, 0.25, 0.25], ["O", "24e", 0.2162, 0, 0]], "relaxed_in": "r²SCAN", "starting_structure": "a calculated one from the Alexandria database", "slab": {"atoms": 45, "thickness_A": 14.2, "surface_cell": {"a": 6.71, "b": 6.71, "gamma": 90.0}}}, "values": {"mean_surface_energy_J_per_m2": 0.66, "work_function_eV": [2.09, 2.88], "mean_tensile_surface_stress_averaged_over_directions_N_per_m": 1.8, "outer_atoms_move_out_from_slab_middle_A": [{"Ca": 0.14, "Ta": -0.06, "O": -0.08}, {"O": -0.2}]}, "ground_state": {"method": "r²SCAN", "program": "dft", "energy_above_hull_meV_per_atom": 77, "magnetic_order": "ferromagnetic", "kind_of_order_is_decided_in_this_method": false}, "notes_on_the_results": {"notes": ["Those differ slightly, which adds to the error of any difference between the runs, and can by itself fail a check.", "The remaining notes are on the crystal's structure and ground state.", "The magnetic order is undecided, since no order with opposed spins was tried.", "The ground state's Fermi level lies about 0.4 eV above a gap of about 4.5 eV, with 1 electron between them for every 15 atoms."]}, "run_times": {"this_property": ["The learned potential PET-OMat, first guess at the structure, which DFT may not use (15 atoms): 9 s on 4 vCPUs (AMD EPYC).", "The learned potential PET-OMat, screening and relaxations of candidate slabs, 3 runs (at most 96 atoms): from 33 s (1 face) to 3.0 min (7 faces) on 16 vCPUs (Intel Xeon), summing to 4.5 min.", "r²SCAN relaxation in a fixed cell (45 atoms, 36 k-points, spin-polarised, cell with vacuum, 7 steps): 18 min on 16 vCPUs (AMD EPYC).", "r²SCAN single point (45 atoms, 81 k-points, spin-polarised, cell with vacuum): 24 s on one H100 GPU.", "r²SCAN single point, 3 runs (15 atoms): from 3.8 min to 7.0 min (both of those: 1,134 k-points, spin-polarised) on 4 vCPUs, summing to 17 min.", "r²SCAN single point, 2 runs (spin-polarised): 2.4 min (60 atoms, 45 k-points, cell with vacuum) and 5.3 min (30 atoms, 540 k-points) on 16 vCPUs.", "r²SCAN single point, 4 runs (spin-polarised): from 7 s (15 atoms, 1,080 k-points) to 11 s (30 atoms, 540 k-points) on one H100 GPU, summing to 37 s.", "r²SCAN relaxation in a fixed cell, 3 runs (60 atoms, 24 k-points, spin-polarised, cell with vacuum): from 2.1 min (6 steps) to 6.9 min (7 steps) on 16 vCPUs, summing to 15 min.", "r²SCAN relaxation in a fixed cell (60 atoms, 24 k-points, spin-polarised, cell with vacuum, 6 steps): 13 s on one H100 GPU.", "r²SCAN single point with band energies, 3 runs (60 atoms, bands at 14 k-points, spin-polarised, cell with vacuum): from 3.5 min to 5.7 min (both of those: 45 k-points) on 16 vCPUs (AMD EPYC), summing to 14 min.", "Together these used 17 vCPU-hours and 74 s of an H100.", "These runs were for 3 cuts of its faces together."]}}